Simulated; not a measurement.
{"property": "capture of carriers at a defect's level", "host": "α-quartz SiO₂", "formula": "SiO2", "space_group": "P3_221", "defect": "Ge on a site of Si next to N on a site of O", "symbol": "Ge_Si–N_O", "level": "(+2/+1)", "method": "Every value is calculated by DFT, and not measured, in our plane-wave PAW DFT code. Each is under its method's name: the screened hybrid HSE06; DD-r²SCAN, which is r²SCAN with a share of 1/ε∞ = 0.417 of unscreened exact exchange; the middle-range hybrid HISS; or plain r²SCAN, whose gap is too narrow. The cell has 144 sites, on r²SCAN's lattice, with one mean-value k-point and smooth cutoffs centred on 510 eV (HSE06 and HISS) and 540 eV (DD-r²SCAN and r²SCAN). Each charge's start came from a search of many sites, shapes and spins in r²SCAN and HSE06, on an earlier build. HSE06 relaxed those starts. To find two states that a downhill path joins, one charge's structure is then given the other charge and relaxed. Each method relaxed both states at those spins, and followed each along the line through the minima, with closed shells kept unpolarised. Lower electronic states were searched for at both minima's structures, and not at the other points. The points take a looser SCF tolerance than the default, which moved a test's energy by under 0.2 meV. Where the carrier leaves its orbital on the defect, the difference of the two curves is extended as a straight line. Levels have Kumagai and Oba's correction (Phys. Rev. B 89, 195205), and count from that method's own band edges. The ions beyond the cell are added, as a second vibration that a point charge displaces, to the relaxation energies, Huang–Rhys factors, light, barriers and cross-sections. Cross-sections follow Alkauskas, Yan and Van de Walle (Phys. Rev. B 90, 075202), on each method's anharmonic curves. All take HSE06's electron–phonon coupling with the bands within 26 meV of the edge, uncorrected for the cell's charge, and a point charge's Sommerfeld factor at HSE06's harmonic mean mass. That analysis is by our own code. There is no spin–orbit coupling, dispersion term, vibrational entropy or narrowing of the gap by vibrations.", "lab_check": {"result": "This kind missed most of the marks that were set before it was compared with measurements. Only its levels passed. The figures are HSE06's, mostly for Si, Ge and GaN, and no gate oxide or silicon nitride was checked.", "levels": "Passed in HSE06 and DD-r²SCAN, and missed in the other two. 55 of 57 were found, and missed by 0.13 eV on average (10% of the gap), and by up to 0.67. DD-r²SCAN's missed by 0.13, HISS's by 0.18 and r²SCAN's by 0.28. Differences within a host missed by 0.14 eV, which is 90% of their mean size, though those over 0.2 eV had the right sign in 93% of pairs. The only three in oxides (Ga₂O₃ and ZnO) were all about 0.4 eV too shallow (34 to 71% of their depth). HSE06's gaps of GaN and AlN are 8% too narrow, and the other hybrids' 5 to 16% too wide. Oxides' gaps may be further off.", "relaxation_energies": "Missed. 20 were too large by 0.17 eV on average (53% of the measured mean), as an offset and not a factor, and the other hybrids' were larger still. In GaN about 0.07 eV of that comes from how the measured ones are defined. Changes within a host were good to 28%, and those over 0.1 eV had the right sign in 96% of pairs. Ten phonon energies were 37% too low, largely as they leave out the ions beyond the cell.", "light": "Missed. All 16 energies were too low, by 0.45 eV on average (17%; DD-r²SCAN's missed by 12% and HISS's by 11%) and by up to 1.3 in ZnO, though changes over 0.2 eV within a host all had the right sign. Ten widths in GaN were within 11% on average, but their order was unreliable.", "cross_sections": "Missed badly. 30 of 44 got a value. The 16 that release under three times their relaxation energy were off by a median factor of 10, and by up to 10⁵. The other 14 were off by a median factor of about 6,000, and by up to 10¹⁰ or more, nearly all too low, as were all 7 at attractive centres.", "barriers": "Missed. The cross-sections' own had a value for only 11, which missed by 0.02 eV on average, or as much as their size. Of the 16 classical barriers on the curves, 8 were under 0.1 eV, and the rest were 0.12 to 2.3 eV. So a high barrier or a small cross-section here doesn't show that the real capture is slow."}, "known_error": "A random sample, of 69 levels of 25 defects, was repeated in HSE06 in a cell about twice as large, at one k-point. In gaps over 2 eV the levels moved by 0.3% of the gap on average, the relaxation energies by 1.5% of their mean and the barriers by 5% of theirs. In narrower gaps those were 1.3%, 7% and 27%, the last mostly in a few cases. Cross-sections typically moved under twofold, but at worst by over 10⁵ (in Ge). By the later, fuller set of those repeats, about one in nine distances between the minima, and one in seven Huang–Rhys factors, moved by 10% or more. Searching 26 crossings in all coordinates changed their barriers by about 20% of their mean, and lowered 5 by over 0.1 eV. In a small cell, VASP's HSE06 repeated 172 sums of the two relaxation energies to 0.3% of their mean in the wider gaps, and to 0.5% in the narrower. In one more it ended in another electronic state, and was 55% higher. A barrier that rests on an extended curve is rough. Searching 61 defects again, with three times the random moves, found a lower state at 7 of their 183 stable charges (4%).", "definitions": "Q is the mass-weighted distance along the straight line from the higher charge's minimum (x = 0) to the lower's (x = 1). A charge's relaxation energy is its energy at the other's structure above its own minimum. Its phonon energy is from the cell's curvature along Q about that minimum, and its Huang–Rhys factor counts the phonons in its relaxation. A barrier on the curves is the least classical energy at which the two states meet, with the carrier at its band's edge. Tunnelling or a crossing off the line can make a real activation energy far lower, and a repulsive centre's field adds to it. Marcus's is (released − λ)²/4λ, for the mean relaxation energy λ, where the two are within twofold. A capture is inverted if it releases more than the final charge's relaxation energy. Light's energies are vertical ones, between the level and that band's edge. They're given where they lie in the gap and both charges keep the carrier on the defect, and don't show that it glows. A width is at half height, for a Gaussian. It takes one vibration along the line for all those in the cell, and so is narrower than they would give wherever soft and stiff ones both take part. A cross-section is for direct capture by many phonons alone, into one final structure, and is the coefficient over √(3kT/m), with the density-of-states mass. It leaves out capture through excited or hydrogen-like states, other vibrations, Auger capture and light, so a real one can be far larger. The carrier is taken to be in its band, though many oxides trap holes by themselves. A host's atom between the sites, with an empty site beside it, has sometimes just swung aside by about 1 Å, with its bonds whole. A small v is a vacancy.", "notes_with_values_in_HSE06_unless_they_name_another_method": ["Some of these results are doubtful; see the notes after them."], "band_gap_eV": {"HSE06": 7.82, "DD-r²SCAN": 10.58, "HISS": 8.97, "r²SCAN": 6.61}, "level_above_valence_band_eV": {"HSE06": 2.54, "DD-r²SCAN": 4.08, "HISS": 3.23, "r²SCAN": 1.63}, "distance_between_the_minima_u½Å": {"HSE06": 8.65, "DD-r²SCAN": 9.93, "HISS": 9.34, "r²SCAN": 8.56}, "longest_move_of_an_atom_Å": {"HSE06": 0.75, "DD-r²SCAN": 0.79, "HISS": 0.73, "r²SCAN": 0.77}, "part_of_each_relaxation_energy_from_ions_beyond_the_cell_eV": 0.33, "states": [{"charge": 2, "net_spin_μB": 1, "structure_in_HSE06": "One Ge lies between the sites, with 3 O at 1.68 to 1.91 Å and 1 N at 1.91 Å. One N lies 0.43 Å from a 2-fold site of O, with 1 O at 1.31 Å, 1 Si at 1.87 Å and 1 Ge at 1.91 Å. A 4-fold site of Si is empty, 1.35 Å from the Ge and 1.33 Å from the N. Those two atoms are 1.91 Å apart.", "relaxation_energy_eV": {"HSE06": 2.18, "DD-r²SCAN": 2.58, "HISS": 2.47, "r²SCAN": 1.96}, "phonon_energy_meV": {"HSE06": 22, "DD-r²SCAN": 23, "HISS": 23, "r²SCAN": 22}, "Huang_Rhys_factor": {"HSE06": 86.0, "DD-r²SCAN": 99.0, "HISS": 96.0, "r²SCAN": 77.0}}, {"charge": 1, "net_spin_μB": 2, "structure_in_HSE06": "One Ge lies between the sites, with 2 O at 1.73 to 1.76 Å and 1 N at 1.96 Å. One N lies 0.66 Å from a 2-fold site of O, with 1 O at 1.31 Å, 1 Si at 1.86 Å and 1 Ge at 1.96 Å. A 4-fold site of Si is empty, 1.20 Å from the Ge and 1.37 Å from the N. Those two atoms are 1.96 Å apart.", "relaxation_energy_eV": {"HSE06": 2.46, "DD-r²SCAN": 2.88, "HISS": 2.78, "r²SCAN": 2.34}, "phonon_energy_meV": {"HSE06": 17, "DD-r²SCAN": 16, "HISS": 16, "r²SCAN": 17}, "Huang_Rhys_factor": {"HSE06": 130.0, "DD-r²SCAN": 160.0, "HISS": 150.0, "r²SCAN": 120.0}}], "electron_capture": {"reaction": "Ge_Si–N_O(+2) + e⁻ → Ge_Si–N_O(+1)", "centre": "attractive", "energy_released_eV": {"HSE06": 5.28, "DD-r²SCAN": 6.5, "HISS": 5.74, "r²SCAN": 4.98}, "barrier_on_the_curves_eV": {"HSE06": "not found, as too few points count", "DD-r²SCAN": "not found, as too few points count", "HISS": "not found, as too few points count", "r²SCAN": "not found, as too few points count"}, "Marcus's_barrier_eV": {"HSE06": 0.94, "DD-r²SCAN": 1.3, "HISS": 0.92, "r²SCAN": 0.93}, "emitted_light_eV": {"HSE06": 2.82, "DD-r²SCAN": 3.62, "HISS": 2.96, "r²SCAN": 2.65}, "its_width_at_0_K_eV": {"HSE06": 0.6, "DD-r²SCAN": 0.62, "HISS": 0.62, "r²SCAN": 0.58}, "absorbed_light_that_frees_the_carrier_eV": {"HSE06": 7.47, "DD-r²SCAN": 9.08, "HISS": 8.21}, "no_cross_section": "The curves give none."}, "hole_capture": {"reaction": "Ge_Si–N_O(+1) + h⁺ → Ge_Si–N_O(+2)", "centre": "repulsive", "energy_released_eV": {"HSE06": 2.54, "DD-r²SCAN": 4.08, "HISS": 3.23, "r²SCAN": 1.63}, "barrier_on_the_curves_eV": {"HSE06": 0.03, "r²SCAN": 0.03}, "Marcus's_barrier_eV": {"HSE06": 0.01, "DD-r²SCAN": 0.17, "HISS": 0.03, "r²SCAN": 0.03}, "emitted_light_eV": {"HSE06": 0.36, "DD-r²SCAN": 1.5, "HISS": 0.76}, "its_width_at_0_K_eV": {"DD-r²SCAN": 0.55, "HISS": 0.56}, "absorbed_light_that_frees_the_carrier_eV": {"HSE06": 5.0, "DD-r²SCAN": 6.96, "HISS": 6.02, "r²SCAN": 3.96}, "doubts_on_the_cross_section": "A point charge overstates the repulsion of so heavy or weakly screened a carrier.", "direct_multiphonon_cross_section_at_300_K_cm²": {"HSE06": "under 1e-24", "DD-r²SCAN": "under 1e-24", "HISS": "under 1e-24", "r²SCAN": "under 1e-24"}, "in_HSE06": {"coupling_eV_per_u½Å": 0.0021, "coupling_taken_at": "Ge_Si–N_O(+2)", "Sommerfeld_factor_at_300_K": 4.2e-10}}, "agreement_between_methods": {"the_level_lies": {"in the gap's lower half": "HSE06, DD-r²SCAN, HISS and r²SCAN"}, "the_electron's_capture_is": {"inverted": "HSE06, DD-r²SCAN, HISS and r²SCAN"}, "the_hole's_capture_is": {"inverted": "HSE06, DD-r²SCAN and HISS", "not inverted": "r²SCAN"}, "range_of_λ_among_the_hybrids_as_percent_of_its_mean": 16}, "atoms_in_HSE06": {"orbital_that_takes_the_carrier": "By Löwdin's projections at x = 0.43 and one k-point, which can make like atoms differ, it has 54% on Ge1 (mostly s), 11% on O4 (mostly p), 10% on N1 (mostly p) and 7% on O2 (mostly p), and 1% on the half of the atoms that is furthest from the defect.", "bonds_and_near_distances_that_change_most_Å_from_+2_to_+1": ["O4–Ge1 1.910 → 2.561", "Si4–O4 1.795 → 1.643", "O4–Si3 1.769 → 1.635", "Si2–O1 1.799 → 1.720", "O3–Ge1 1.705 → 1.760", "O2–Ge1 1.680 → 1.732"], "columns": "atom | place at x = 0, in Å from the defect's middle | move to x = 1, in Å | moments at x = 0 and 1, in μB | Bader charges likewise", "nearest_atoms": ["Ge1 | 0.91 -0.15 -0.41 | -0.07 0.16 0.23 | 0.02 0.53 | 2.48 1.88", "N1 | -0.80 0.59 -0.02 | -0.21 -0.04 0.16 | 0.54 0.67 | -0.62 -0.61", "O1 | -1.15 -0.16 0.99 | -0.28 -0.18 0.01 | 0.33 0.30 | -0.79 -0.84", "O2 | 1.70 -0.05 1.07 | -0.45 -0.51 0.33 | 0.00 0.10 | -1.45 -1.46", "O3 | 0.25 -1.60 -1.00 | 0.01 0.20 -0.06 | 0.01 0.08 | -1.43 -1.47", "Si1 | -1.76 1.52 -1.33 | -0.05 -0.01 0.09 | 0.03 0.05 | 3.31 3.30", "O4 | 2.21 0.31 -1.73 | 0.35 0.05 -0.31 | 0.00 0.08 | -1.55 -1.66", "Si2 | -2.63 -0.38 1.99 | -0.15 -0.03 0.07 | 0.02 0.02 | 3.33 3.34", "Si3 | 3.36 1.56 -1.23 | 0.13 -0.02 -0.16 | 0.00 0.02 | 3.33 3.34", "Si4 | 2.34 -0.71 -3.20 | 0.12 0.03 -0.11 | 0.00 0.01 | 3.33 3.35", "O5 | 1.87 -2.06 2.86 | 0.26 -0.17 0.29 | 0.00 0.01 | -1.67 -1.67"]}, "curves_in_HSE06": {"columns": "x | Q in u½Å | the cell's energy in eV above its own minimum, of Ge_Si–N_O(+2) | of Ge_Si–N_O(+1). Brackets mark a point that the curve leaves out, as one charge's electrons are changing their state there or before it, and a dash one that wasn't obtained.", "points": ["-0.58 | -5.04 | 2.652 | (6.319)", "-0.46 | -3.96 | 1.445 | 4.974", "-0.33 | -2.82 | 0.641 | 3.909", "-0.20 | -1.74 | 0.215 | 3.120", "0.00 | 0.00 | 0.000 | 2.127", "0.14 | 1.24 | 0.076 | 1.569", "0.29 | 2.47 | 0.264 | 1.107", "0.43 | 3.71 | 0.517 | 0.727", "0.57 | 4.94 | 0.808 | 0.424", "0.71 | 6.18 | 1.126 | 0.196", "0.86 | 7.42 | 1.470 | 0.051", "1.00 | 8.65 | 1.852 | 0.000", "1.24 | 10.72 | 2.609 | 0.161", "1.45 | 12.59 | 3.478 | 0.620", "1.67 | 14.45 | 4.557 | 1.413", "1.89 | 16.38 | (5.904) | 2.606"]}, "host_crystal": {"primitive_cell_Å": ["4.9192 0.0000 0.0000", "-2.4596 4.2602 0.0000", "0.0000 0.0000 5.4160"], "supercell_matrix": [[-2, 1, 0], [-2, -3, 0], [2, 1, 2]], "nearest_image_Å": 13, "means_over_directions_in_r²SCAN": {"optical_permittivity": 2.4, "static_permittivity": 4.5, "mean_longitudinal_optical_phonon_meV": 124}, "masses_of_one_band_and_valley_in_HSE06": {"electron": {"density_of_states": 0.49, "harmonic_mean": 0.49}, "hole": {"density_of_states": 4.2, "harmonic_mean": 3.0}}}, "notes_on_the_results": {"notes_with_values_in_HSE06_unless_they_name_another_method": ["In Ge_Si–N_O(+2), Ge has left its site.", "The search for starts, in HSE06 or r²SCAN, met a state well under its own lowest Ge_Si–N_O(+2), at this charge or another, in which the host had rearranged further or another defect had formed. That state wasn't taken as a start.", "This Ge_Si–N_O(+1) lies 2.30 eV above the lowest that was found at that charge, and so is metastable. The level between the two charges' lowest states is at 0.24 eV from the valence band's edge.", "In Ge_Si–N_O(+1), Ge has left its site.", "At the other charge's structure Ge_Si–N_O(+1) has a lower electronic state than the one whose values are given: by 1.96 eV in HSE06 (net spin 0 μB), 2.31 eV in HISS (net spin 0 μB) and 1.77 eV in r²SCAN (net spin 0 μB).", "In HSE06, DD-r²SCAN, HISS and r²SCAN an atom moves by over 0.6 Å, so one straight vibration describes the change only roughly.", "A level that involves a strongly relaxed state can depend on the cell. "]}, "run_times": ["HSE06 relaxation and search for lower electronic states in our DFT code, 4 runs (144 atoms): 20 to 41 s each on one H100.", "HSE06 in our DFT code: both charges' relaxations, the points of both curves, and the searches for lower electronic states (144 atoms): 176 s on one H100.", "HSE06 relaxation of the perfect supercell, and band edges in the primitive cell, in our DFT code (144 atoms): 15 s on one H200.", "HSE06 electron–phonon couplings with the band edges in our DFT code (144 atoms): 147 s on one H100.", "DD-r²SCAN in our DFT code: both charges' relaxations, the points of both curves, and the searches for lower electronic states (144 atoms): 328 s on one H100.", "DD-r²SCAN relaxation of the perfect supercell, and band edges in the primitive cell, in our DFT code (144 atoms): 14 s on one H200.", "HISS in our DFT code: both charges' relaxations, the points of both curves, and the searches for lower electronic states (144 atoms): 265 s on one H100.", "HISS relaxation of the perfect supercell, and band edges in the primitive cell, in our DFT code (144 atoms): 24 s on one H200.", "r²SCAN in our DFT code: both charges' relaxations, the points of both curves, and the searches for lower electronic states (144 atoms): 818 s on 32 vCPUs (AMD EPYC 9755).", "r²SCAN relaxation of the perfect supercell, and band edges in the primitive cell, in our DFT code (144 atoms): 10 s on 32 vCPUs (AMD EPYC)."]}